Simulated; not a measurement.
{"formula": "Tl3Sc2SbS6", "space_group": "C2/m", "property": "band gap", "method": {"name": "HSE06, without phonons or spin–orbit coupling, but for the values that name the coupling", "program": "dft", "known_error": "In our tests on 150 semiconductors to which it gave 1 to 4 eV, HSE06 missed the measured gap by 0.3 eV on average, and was up to about 1 eV too narrow in ionic ones."}, "notes": ["The change that spin–orbit coupling makes to the gap is from HSE06 made self-consistent with it.", "In our tests on 16 gaps under 4 eV, HSE06 with the coupling was 0.2 eV narrower than measured on average, and it can be 1 eV narrower in an ionic crystal.", "Coordinates of k are in the reciprocal axes of the conventional cell."], "structure": {"cell": {"a": 6.718, "b": 11.629, "c": 7.763, "beta": 106.75}, "sites": [["Tl", "2a", 0, 0, 0], ["Tl", "4g", 0, 0.3357, 0], ["Sc", "4h", 0, 0.1667, 0.5], ["Sb", "2d", 0, 0.5, 0.5], ["S", "4i", 0.2171, 0, 0.6905], ["S", "8j", 0.2373, 0.3267, 0.6922]], "relaxed_in": "r²SCAN", "starting_structure": "a calculated one from the Alexandria database"}, "values": {"band_gap_eV": 1.17, "gap_type": "indirect", "valence_top_at": "zone-boundary point k = (0, 0, 0.5)", "conduction_bottom_at": "zone-boundary point k = (0.5, 0.5, −0.5)", "least_direct_gap_eV": 1.57, "least_direct_gap_at": "zone-boundary point k = (0, 1, 0)", "band_gap_with_spin_orbit_eV": 1.03, "least_direct_gap_with_spin_orbit_eV": 1.44}, "ground_state": {"method": "r²SCAN", "program": "dft", "energy_above_hull_meV_per_atom": 15, "band_gap_eV": 0.91, "band_gap_with_spin_orbit_eV": 0.77, "magnetic_order": "none"}, "run_times": {"this_property": ["HSE06 single point with band energies, 2 runs (12 atoms, bands at 2 k-points): 11 s (18 k-points) and 18 s (48 k-points) on 16 vCPUs (Intel Xeon).", "HSE06+SOC single point with band energies (12 atoms, 18 k-points, bands at 2 k-points): 89 s on 16 vCPUs (Intel Xeon).", "Together these used 31 vCPU-minutes."]}}